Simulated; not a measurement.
{"formula": "Tl2Mn2Br7", "space_group": "P-1", "property": "band gap", "method": {"name": "HSE06, without phonons or spin–orbit coupling, but for the values that name the coupling", "program": "dft", "known_error": "In our tests on 44 magnetic insulators of 3d metals, HSE06 missed the measured gap, mostly an edge of absorption, by 0.7 eV on average, and was usually too wide."}, "notes": ["Whether the gap is direct is judged in the zone of the magnetic cell, which is twice as large as the crystal's primitive cell and folds its bands.", "HSE06 can hold up moments and open a false gap in a compound that is really a metal, as many with one d electron or a mixed valence are.", "That is with the moments along c, and is only an estimate, since a magnet's band edges may be other states in the two methods.", "The remaining notes are on the crystal's structure and ground state.", "r²SCAN+U+rVV10 can choose the wrong magnetic order, or give one to a crystal that really has none."], "caution": "The crystal's structure or ground state is in some doubt; see the notes after the results.", "structure": {"cell": {"a": 5.54, "b": 9.053, "c": 13.543, "alpha": 97.43, "beta": 90.18, "gamma": 90.08}, "sites": [["Tl", "2i", 0.2448, 0.0117, 0.1647], ["Tl", "2i", 0.2498, 0.4158, 0.6654], ["Mn", "2i", 0.2499, 0.4342, 0.0899], ["Mn", "2i", 0.2524, 0.8845, 0.5609], ["Br", "2i", 0.2492, 0.0944, 0.4504], ["Br", "2i", 0.2491, 0.1631, 0.9918], ["Br", "2i", 0.2499, 0.5568, 0.9211], ["Br", "2i", 0.2504, 0.6263, 0.4809], ["Br", "2i", 0.2506, 0.3389, 0.26], ["Br", "2i", 0.2514, 0.7014, 0.1964], ["Br", "2i", 0.2518, 0.9791, 0.7435]], "relaxed_in": "r²SCAN+U+rVV10 (U = 1.7 eV on Mn)", "starting_structure": "a calculated one from the Alexandria database"}, "values": {"band_gap_eV": 0.47, "gap_type": "indirect", "least_direct_gap_eV": 0.86, "band_gap_with_spin_orbit_eV": 0.46, "sizes_of_the_largest_moments_within_atomic_spheres_μB": {"Mn": 4.45, "Tl": 0.2, "Br": 0.14}}, "ground_state": {"method": "r²SCAN+U+rVV10", "program": "dft", "energy_above_hull_meV_per_atom": 86, "band_gap_eV": 0.07, "band_gap_with_spin_orbit_eV": 0.05, "magnetic_order": "antiferromagnetic"}, "notes_on_the_results": {"notes": ["The gap with spin–orbit coupling is HSE06's, less the 0.01 eV that the coupling takes from the gap in r²SCAN+U+rVV10 on this structure.", "The coupling changes the ground state's gap by at most a third, and on average narrows its direct gaps by under a third of the least one, so the bands are taken not to be inverted by it.", "The remaining notes are on the crystal's structure and ground state.", "The crystal's relaxation began in space group C2/m with 11 atoms in the primitive cell, and didn't keep that symmetry.", "Against the structure on which the magnetic orders were first compared, the lowest one's relaxation shifts atoms by up to 3.99 Å.", "The ground state's band edges weren't searched for again with spin–orbit coupling, so its gap with that may be too wide."]}, "run_times": {"this_property": ["HSE06 single point with band energies, 3 runs (44 atoms, 4 k-points, bands at 7 k-points, spin-polarised): 2.6 to 2.9 min each on 32 vCPUs (Intel Xeon), summing to 8.3 min.", "PBEsol+U single point, 2 runs (44 atoms, 2 k-points, spin-polarised): 19 to 21 s each on 4 vCPUs (Intel Xeon).", "PBEsol+U search for the lowest filling of the orbitals (44 atoms, 2 k-points, spin-polarised, light settings): 71 s on 4 vCPUs (Intel Xeon).", "Together these used 4.6 vCPU-hours."]}}